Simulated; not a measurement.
{"material": "AlN with Y on 4.17% of the cation sites, stress-free", "series": ["AlN with 2 X on cation sites, in a cell of 48 formula units, stress-free: the element X changes", "Wurtzites with 2 Y on cation sites, in a cell of 48 formula units, stress-free: the host changes", "AlN with n Y on cation sites, in a cell of 48 formula units, stress-free: the number n changes"], "method": "Plane-wave PAW DFT in our DFT code, with static nuclei, in a neutral periodic cell of 48 formula units, Al46Y2N48. Structures were searched with the learned potential PET-MAD, which also proposed the steps, and relaxed on r²SCAN+rVV10's forces at the k-point (¼, ¼, ¼). Values in r²SCAN, PBEsol and LDA are each relaxed again in that functional, on its own lattice, and HSE06's are single points on the r²SCAN+rVV10 structures. Energies, gaps and charges are taken on four k-points that include Γ, after a search for lower electronic states, which also tries spin in the main method, and in the others if the gap is narrow. A gap is between the last filled and the first empty level there, a defect's included. The smooth cutoff is centred at 570 eV, or 510 eV in HSE06. The cell's size and c/a are free, and it keeps its hexagonal or cubic shape. The cations are in one fixed quasi-random arrangement. Coordinations are Hoppe's effective ones, with their weighted bond lengths. The layered structure is the wurtzite's own cell, relaxed with each column's mean buckling held at zero, so it needn't be a minimum. Rock salt and zinc blende have a quasi-random arrangement of their own. Two cells' levels are lined up by the mean electrostatic potential at their N atoms. There is no vibrational, surface or interface energy.", "known_errors": ["The checks against measurements give mean differences, for r²SCAN+rVV10 unless another method is named. Our marks were set beforehand. A value's is in brackets, and changes between compositions or stresses have to be within 50% of their size, with 80% going the right way.", "The lattice constant a, against AlScN and GaScN films: 0.8% off on 13 values (mark 1%); the changes are 31% off; 9 of 9 go the right way. This met our marks.", "The ratio c/a, against AlScN, AlBN, GaScN and ZnMgO films: 0.9% off on 20 values (mark 1.5%); the changes are 33% off; 12 of 12 go the right way. This met our marks.", "The HSE06 gap, against AlScN, AlBN, AlYN and ZnMgO films: 12% off on 13 values (mark 10%); the changes are 39% off; 7 of 8 go the right way. This missed our marks.", "The dopant's share past which rock salt is lower than wurtzite, against where it first appears in films: 33% off on 4 values (mark 25%). This missed our marks. It's 49% against 35 to 40% in AlScN, 37% against 58% in ZnMgO, and 19% against 30% in AlCrN.", "Other dopants weren't checked, nor the effects of vacancies or strain.", "VASP's r²SCAN+rVV10 differs by 1% on 7 energies (of 339 meV per formula unit on average).", "In undoped crystals, on 33 energies (of 350 meV per formula unit on average), the differences from the RPA are 3% for r²SCAN+rVV10, 5% for r²SCAN, 9% for PBEsol, 6% for LDA and 4% for HSE06.", "A doped cell's stress-free phases are searched twice, the second time harder. So a lower form may remain.", "Another quasi-random arrangement of the dopants changed 36 energies between phases by 5% on average, and 27 meV per formula unit at most."], "energy_over_the_wurtzite_phase_meV_per_formula_unit": {"layered hexagonal (held flat)": {"r²SCAN+rVV10": 221.7, "r²SCAN": 231.5, "PBEsol": 183.9, "LDA": 181.6, "HSE06": 218.1, "methods_agree_on_the_sign": "yes"}, "rock salt": {"r²SCAN+rVV10": 331.1, "r²SCAN": 372.6, "PBEsol": 232.9, "LDA": 221.5, "HSE06": 320.7, "methods_agree_on_the_sign": "yes"}, "zinc blende": {"r²SCAN+rVV10": 55.9, "r²SCAN": 56.2, "PBEsol": 51.9, "LDA": 52.7, "HSE06": 60.3, "methods_agree_on_the_sign": "yes"}}, "lowest_of_these": {"r²SCAN+rVV10": "wurtzite", "r²SCAN": "wurtzite", "PBEsol": "wurtzite", "LDA": "wurtzite", "HSE06": "wurtzite"}, "changes": {"from": "AlN, stress-free", "the layered hexagonal (held flat) phase's energy over the wurtzite phase's, in meV per formula unit": {"r²SCAN+rVV10": 4.3, "r²SCAN": 4.1, "PBEsol": -0.8, "LDA": 0.4, "HSE06": 2.2, "methods_agree_on_the_sign": "too close to tell"}, "the rock salt phase's energy over the wurtzite phase's, in meV per formula unit": {"r²SCAN+rVV10": 30.2, "r²SCAN": 30.4, "PBEsol": 24.2, "LDA": 27.5, "HSE06": 30.3, "methods_agree_on_the_sign": "yes"}, "the zinc blende phase's energy over the wurtzite phase's, in meV per formula unit": {"r²SCAN+rVV10": 8.0, "r²SCAN": 7.9, "PBEsol": 7.4, "LDA": 7.6, "HSE06": 8.0, "methods_agree_on_the_sign": "yes"}, "the wurtzite phase's gap, in eV": {"r²SCAN+rVV10": -0.29, "r²SCAN": -0.28, "PBEsol": -0.23, "LDA": -0.28, "HSE06": -0.24, "methods_agree_on_the_sign": "yes"}, "the wurtzite phase's last filled and first empty levels, in eV": {"HSE06": [0.0, -0.24]}}, "phases": {"wurtzite": {"search": "PET-MAD relaxed 51 starts, of which 51 kept this phase, and r²SCAN+rVV10 refined 2.", "r²SCAN+rVV10": {"a_A": 3.133, "c_A": 5.003, "c_over_a": 1.597, "mean_u": 0.3825, "least_and_most_buckling_of_a_column_A": [0.41, 0.63], "volume_per_cation_site_A3": 21.26, "by_element": {"Al": {"coordination": 4.0, "bond_A": 1.894, "bader_charge_e": 2.5}, "Y": {"coordination": 4.0, "bond_A": 2.178, "bader_charge_e": 1.97}, "N": {"coordination": 3.9, "bond_A": 1.898, "bader_charge_e": -2.48}}}, "r²SCAN": {"a_A": 3.137, "c_A": 5.01}, "PBEsol": {"a_A": 3.142, "c_A": 5.01}, "LDA": {"a_A": 3.117, "c_A": 4.971}, "gap_eV": {"r²SCAN+rVV10": 4.6, "r²SCAN": 4.62, "PBEsol": 3.88, "LDA": 4.14, "HSE06": 5.39}}, "layered hexagonal (held flat)": {"r²SCAN+rVV10": {"a_A": 3.319, "c_A": 4.189, "c_over_a": 1.262, "mean_u": 0.5, "least_and_most_buckling_of_a_column_A": [0.0, 0.0], "volume_per_cation_site_A3": 19.98, "by_element": {"Al": {"coordination": 4.6, "bond_A": 1.951, "bader_charge_e": 2.52}, "Y": {"coordination": 4.9, "bond_A": 2.183, "bader_charge_e": 1.95}, "N": {"coordination": 4.6, "bond_A": 1.955, "bader_charge_e": -2.5}}}, "r²SCAN": {"a_A": 3.323, "c_A": 4.196}, "PBEsol": {"a_A": 3.331, "c_A": 4.191}, "LDA": {"a_A": 3.306, "c_A": 4.151}, "gap_eV": {"r²SCAN+rVV10": 3.71, "r²SCAN": 3.73, "PBEsol": 3.06, "LDA": 3.31, "HSE06": 4.43}, "last_filled_and_first_empty_levels'_shifts_from_the_wurtzite_phase_eV": {"HSE06": [1.22, 0.25]}}, "rock salt": {"search": "PET-MAD relaxed 51 starts, of which 51 kept this phase, and r²SCAN+rVV10 refined 2.", "r²SCAN+rVV10": {"a_A": 4.084, "volume_per_cation_site_A3": 17.03, "by_element": {"Al": {"coordination": 5.9, "bond_A": 2.031, "bader_charge_e": 2.54}, "Y": {"coordination": 6.0, "bond_A": 2.201, "bader_charge_e": 1.96}, "N": {"coordination": 5.9, "bond_A": 2.035, "bader_charge_e": -2.52}}}, "r²SCAN": {"a_A": 4.089}, "PBEsol": {"a_A": 4.093}, "LDA": {"a_A": 4.059}, "gap_eV": {"r²SCAN+rVV10": 4.57, "r²SCAN": 4.6, "PBEsol": 3.89, "LDA": 3.89, "HSE06": 5.27}, "last_filled_and_first_empty_levels'_shifts_from_the_wurtzite_phase_eV": {"HSE06": [0.9, 0.78]}}, "zinc blende": {"search": "PET-MAD relaxed 51 starts, of which 51 kept this phase, and r²SCAN+rVV10 refined 2.", "r²SCAN+rVV10": {"a_A": 4.402, "volume_per_cation_site_A3": 21.33, "by_element": {"Al": {"coordination": 4.0, "bond_A": 1.896, "bader_charge_e": 2.49}, "Y": {"coordination": 4.0, "bond_A": 2.173, "bader_charge_e": 1.95}, "N": {"coordination": 3.9, "bond_A": 1.899, "bader_charge_e": -2.47}}}, "r²SCAN": {"a_A": 4.407}, "PBEsol": {"a_A": 4.412}, "LDA": {"a_A": 4.377}, "gap_eV": {"r²SCAN+rVV10": 3.66, "r²SCAN": 3.7, "PBEsol": 3.01, "LDA": 3.04, "HSE06": 4.36}, "last_filled_and_first_empty_levels'_shifts_from_the_wurtzite_phase_eV": {"HSE06": [-0.01, -1.04]}}}, "r²SCAN+rVV10_structure_of_the_wurtzite_phase": {"cell_A": [[9.399, 0.0, 0.0], [0.0, 10.853, 0.0], [0.0, 0.0, 10.006]], "fractional_positions": {"Al": "0.9995 0.0018 0.0002; 0.1647 0.2522 0.9997; 0.0025 0.1675 0.2504; 0.1654 0.4192 0.2500; 0.9965 0.9985 0.4999; 0.1649 0.2579 0.4999; 0.0009 0.1666 0.7490; 0.1666 0.4177 0.7499; 0.9995 0.4998 0.9998; 0.1663 0.7474 0.0007; 0.0030 0.6675 0.2500; 0.1605 0.9133 0.2445; 0.9969 0.4995 0.5001; 0.1615 0.7454 0.4993; 0.0011 0.6655 0.7506; 0.1652 0.9153 0.7568; 0.3323 0.0012 0.0022; 0.5008 0.2502 0.0002; 0.3305 0.1743 0.2455; 0.4994 0.4111 0.2495; 0.5016 0.2565 0.4994; 0.3326 0.1687 0.7564; 0.4981 0.4157 0.7507; 0.3331 0.4998 0.0000; 0.4945 0.7511 0.9946; 0.3288 0.6679 0.2498; 0.5006 0.9179 0.2434; 0.3338 0.5010 0.4988; 0.5039 0.7460 0.5079; 0.3315 0.6659 0.7495; 0.5010 0.9179 0.7572; 0.6685 0.0013 0.0000; 0.8343 0.2485 0.0000; 0.6666 0.1656 0.2492; 0.8346 0.4096 0.2491; 0.6711 0.9974 0.4987; 0.8334 0.2477 0.4998; 0.6663 0.1666 0.7491; 0.8352 0.4141 0.7511; 0.6672 0.4936 0.9952; 0.8390 0.7535 0.9954; 0.8389 0.9217 0.2496; 0.6697 0.4967 0.5086; 0.8357 0.7508 0.5076; 0.6678 0.6659 0.7517; 0.8338 0.9186 0.7502", "Y": "0.3337 0.0012 0.4919; 0.6665 0.6667 0.2466", "N": "0.0016 0.0050 0.1888; 0.1636 0.2546 0.1889; 0.0022 0.1663 0.4419; 0.1640 0.4224 0.4404; 0.0016 0.0000 0.6910; 0.1672 0.2510 0.6911; 0.0008 0.1670 0.9391; 0.1664 0.4178 0.9404; 0.9974 0.5005 0.1909; 0.1660 0.7470 0.1893; 0.9956 0.6635 0.4413; 0.1440 0.9039 0.4313; 0.9993 0.4995 0.6905; 0.1662 0.7503 0.6904; 0.0014 0.6650 0.9389; 0.1652 0.9151 0.9470; 0.3298 0.0040 0.1993; 0.5004 0.2470 0.1890; 0.3327 0.1934 0.4318; 0.5036 0.4215 0.4410; 0.3324 0.0005 0.7126; 0.4990 0.2494 0.6907; 0.3322 0.1688 0.9461; 0.4973 0.4154 0.9393; 0.3345 0.5000 0.1919; 0.4763 0.7597 0.1789; 0.3344 0.6682 0.4421; 0.5235 0.9015 0.4302; 0.3333 0.4999 0.6894; 0.4989 0.7513 0.6981; 0.3308 0.6648 0.9379; 0.5013 0.9192 0.9452; 0.6691 0.0001 0.1893; 0.8355 0.2450 0.1910; 0.6649 0.1655 0.4410; 0.8327 0.4136 0.4412; 0.6657 0.9997 0.6902; 0.8335 0.2484 0.6899; 0.6669 0.1673 0.9398; 0.8362 0.4140 0.9397; 0.6673 0.4760 0.1814; 0.8560 0.7631 0.1818; 0.6710 0.6625 0.4674; 0.8342 0.9157 0.4413; 0.6673 0.4968 0.6984; 0.8355 0.7514 0.6974; 0.6674 0.6661 0.9478; 0.8339 0.9198 0.9385"}}, "run_times": ["one phase's search with PET-MAD, and its r²SCAN+rVV10 relaxations in our DFT code, 3 runs (96 atoms): 140 to 145 s each on 4 vCPUs (AMD EPYC).", "one phase's search with PET-MAD, and its r²SCAN+rVV10 relaxations in our DFT code, 3 runs (96 atoms): 137 to 150 s each on 8 vCPUs (AMD EPYC).", "one route's r²SCAN+rVV10 relaxations and elastic bands in our DFT code, with starts and steps from PET-MAD (96 atoms): 638 s on 4 vCPUs (AMD EPYC).", "r²SCAN+rVV10 single points in our DFT code, with a search for lower electronic states and Bader charges (96 atoms): 322 s on 16 vCPUs (AMD EPYC).", "the phases, bands and saddle relaxed again in r²SCAN, in our DFT code, with steps from PET-MAD (96 atoms): 416 s on 8 vCPUs (AMD EPYC).", "r²SCAN single points in our DFT code, with a search for lower electronic states (96 atoms): 150 s on 16 vCPUs (AMD EPYC).", "the phases, bands and saddle relaxed again in PBEsol, in our DFT code, with steps from PET-MAD (96 atoms): 479 s on 8 vCPUs (AMD EPYC).", "PBEsol single points in our DFT code, with a search for lower electronic states (96 atoms): 25 s on 16 vCPUs (AMD EPYC).", "the phases, bands and saddle relaxed again in LDA, in our DFT code, with steps from PET-MAD (96 atoms): 347 s on 8 vCPUs (AMD EPYC).", "LDA single points in our DFT code, with a search for lower electronic states (96 atoms): 41 s on 16 vCPUs (AMD EPYC).", "HSE06 single points in our DFT code, with a search for lower electronic states (96 atoms): 39 s on one H200."]}